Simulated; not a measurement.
{"formula": "RhRuNbO6", "space_group": "P-31c", "property": "magnetic moments under pressure", "method": {"name": "r²SCAN, from cells of slightly less and more volume with the shape and atoms relaxed, at 0 K", "program": "dft", "known_error": "In our tests of r²SCAN on three strongly magnetic metals, the net moment's fall with pressure was within 12% of the measured one in two of them, but three times too small in YFe₂, and in 29 crystals whose d ln m/d ln V was 1 or more, another meta-GGA found no magnetic order in half, and typically differed by a factor of two in the rest."}, "notes": ["The remaining notes are on the crystal's structure and ground state.", "Without a U, r²SCAN can turn an insulating oxide or halide with moments into a metal.", "r²SCAN can give a metal moments that are too large, or that the real one lacks, and can choose the wrong order."], "caution": "The crystal's structure or ground state is in some doubt; see the notes after the results.", "structure": {"cell": {"a": 4.965, "c": 9.029}, "sites": [["Rh", "2c", "1/3", "2/3", 0.25], ["Ru", "2b", 0, 0, 0], ["Nb", "2d", "2/3", "1/3", 0.25], ["O", "12i", 0.0095, 0.3307, 0.625]], "relaxed_in": "r²SCAN", "starting_structure": "a calculated one from the Alexandria database"}, "values": {"log_moment_slope_with_log_volume": 0.27, "hydrostatic_bulk_modulus_GPa": 249}, "ground_state": {"method": "r²SCAN", "program": "dft", "energy_above_hull_meV_per_atom": 66, "magnetic_order": "ferromagnetic"}, "notes_on_the_results": {"notes": ["With 2% less and more volume (steps of 0.02 in ln V), and the shape and atoms relaxed, in the same magnetic order, the pressure changes by +5.20 and −4.75 GPa, which is a bulk modulus of 249 GPa. Each 1% of volume changes a by 0.29% and c by 0.43%.", "The integral of the spin density's size, which is 0.23 μB per atom, changes by −0.51% when squeezed and by +0.57% when stretched, so d ln m/d ln V is 0.27. The net moment doesn't change.", "The remaining notes are on the crystal's structure and ground state.", "The Ru ions lie on a symmetry axis and, by a rough count from the net moment, may have their d level partly filled. Uniform strains that split it led to no clearly lower state, but no run started from a Jahn–Teller distortion that alternates from ion to ion. So r²SCAN could have missed a gap that needs such a distortion, or an order of the orbitals or charges.", "The ground state leaves out spin–orbit coupling, which is strong on Ru, and can change or remove the moments, and with them the order and any gap."]}, "run_times": {"this_property": ["r²SCAN relaxation in a fixed cell, 5 runs (18 atoms, 600 k-points, spin-polarised): from 25 s (1 step) to 54 s (4 steps) on 16 vCPUs (Intel Xeon), summing to 3.6 min."]}}